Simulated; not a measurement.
{"formula": "Tl2AgCuS2", "space_group": "Ibam", "property": "refractive index and optical absorption", "method": {"name": "r²SCAN+rVV10 by independent particles, moved to HSE06's gap, without excitons, local fields, phonons or spin–orbit coupling", "program": "dft", "known_error": "In our tests on 54 crystals with direct gaps over 1.2 eV, it missed the refractive index measured below the gap by 3% on average, while Abbe numbers were about a quarter too high, and absorption near the edge was often only half the measured."}, "notes": ["Local fields would lower the index and the absorption most for light polarised perpendicular to its layers. In our tests on four layered semiconductors, that index less the one within the layers was 0.2 to 0.6 too high, so a large birefringence may be half the real one, and a small one many times too small or of the wrong sign. If p, d or f levels of Tl form a band edge, spin–orbit coupling mixes them, which can brighten a weak or forbidden transition, though not one that parity forbids, and can shrink the spread between polarisations.", "The onsets share the error of HSE06's gap. In our tests on 80 compounds of Cu or Ag, HSE06 missed the measured gap by 0.35 eV on average, and was usually too narrow.", "Coordinates of k are in the reciprocal axes of the conventional cell.", "The remaining notes are on the crystal's structure and ground state.", "r²SCAN+rVV10 puts Cu's and Ag's filled d levels too high, so such a compound's gap is typically 0.6 to 1.1 eV too narrow, and can close.", "With spin–orbit coupling a gap in r²SCAN+rVV10 is usually too narrow, so it needn't be nearer the real one than the gap without."], "caution": "Some of these results are doubtful; see the notes after them.", "structure": {"cell": {"a": 5.738, "b": 15.912, "c": 5.727}, "sites": [["Tl", "8j", 0.2359, 0.1724, 0], ["Ag", "4a", 0, 0, 0.25], ["Cu", "4b", 0.5, 0, 0.25], ["S", "8j", 0.2129, 0.4057, 0]], "relaxed_in": "r²SCAN+rVV10", "starting_structure": "a calculated one from the Alexandria database"}, "values": {"refractive_index_at_long_wavelengths": 3.42, "electronic_permittivity": 11.7, "refractive_index_at_589_nm": 3.83, "refractive_index_at_589_nm_by_polarisation": {"along a": 3.65, "along b": 3.82, "along c": 4.01}, "birefringence_at_long_wavelengths": 0.326, "birefringence_at_589_nm": 0.357, "abbe_number": null, "onset_of_direct_absorption_at_1_per_μm_eV": 1.28, "onset_above_band_gap_eV": 0.34, "onset_of_direct_absorption_at_10_per_μm_eV": 1.53, "direct_absorption_at_589_nm_per_μm": 23, "efficiency_of_an_ideal_solar_cell_0.5_μm_thick_by_direct_absorption_percent": 21.7}, "ground_state": {"method": "r²SCAN+rVV10", "program": "dft", "energy_above_hull_meV_per_atom": 31, "magnetic_order": "none"}, "notes_on_the_results": {"notes": ["Every transition is moved up by 0.49 eV, which makes the least direct gap 1.14 eV, as in HSE06. The band gap in HSE06 is 0.94 eV, and without phonons nothing is absorbed between the two.", "The transition across r²SCAN+rVV10's least direct gap, at a point near k = (0.29, 0, 0), is forbidden or nearly so: its Kane energy 2|p|²/m is under 0.01 eV. The first transition at that point whose mean Kane energy is 1 eV or more lies 2.31 eV higher.", "Some polarisation reaches 1 per μm at 1.26 eV, and at 1.40 eV all of them do, a spread of 0.14 eV. By axis, it is first reached at 1.26 eV along a, 1.40 eV along b and 1.33 eV along c.", "Up to 8 eV, the mean ε₂, smoothed by 0.1 eV, has peaks of 11 at 2.8 eV and 10 at 4.3 eV.", "Light of 589 nm lies above the direct gap, so the index there is the real part of a complex one, which we haven't tested and which can change fast with the wavelength. The mean index doesn't rise from 656 nm to 486, where it is 3.94 and 3.65, so it has no Abbe number.", "Sunlight (AM1.5G) offers 51.6 mA/cm² above the band gap of 0.94 eV, of which a film 500 nm thick on a mirror, with no reflection at its front, absorbs 36.8 by direct transitions. With only the radiative loss of a perfect absorber with that gap, a film's efficiency would be 21.7%.", "Spin–orbit coupling, which is left out, narrows the least direct gap by 0.11 eV, and may move the onsets by as much."]}, "run_times": {"this_property": ["HSE06 single point with band energies (12 atoms, 64 k-points, bands at 9 k-points): 49 s on 16 vCPUs (Intel Xeon).", "HSE06 single point (12 atoms, 64 k-points): 31 s on 16 vCPUs (Intel Xeon).", "r²SCAN+rVV10 single point with independent-particle optics (12 atoms, 144 k-points, 126 bands, k·p interpolation between the k-points): 1.9 min on 4 vCPUs (Intel Xeon).", "r²SCAN+rVV10 single point with independent-particle optics (12 atoms, 144 k-points, 1 k-point for the optics, 18 empty bands): 59 s on 4 vCPUs (Intel Xeon).", "Together these used 33 vCPU-minutes."]}}